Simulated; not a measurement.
{"series": "Guests making the same hops into vacancies of amorphous Ru₅₀Zr₅₀, in which only the guest changes", "guest": "Nb", "host": "amorphous Ru₅₀Zr₅₀", "what": "One Nb atom on a site of Ru or Zr, hopping into a vacancy of that site's element beside it. A real glass needn't diffuse by vacancies, which can close up, above all when it's warm.", "method": "Plane-wave PAW DFT in our DFT code, in neutral cells at the host's own lattice, with a Gaussian smearing of 0.1 eV and no vibrational terms. r²SCAN relaxed the atoms to about 0.025 eV/Å, and ran climbing-image elastic bands to 0.06, at the one k-point (¼, ¼, ¼) and without the program's default test that a top has only one unstable direction. Its energies are single points with a search for lower electronic states, on a shifted 2×2×2 mesh, with a smooth cutoff centred on 510 eV, and are extrapolated to no smearing. PBEsol and RPBE have the same structures, scaled to the host's volume in that functional, with no relaxation or search of their own, so a very low barrier can come out negative. They start from r²SCAN's state, or for a foreign guest from V to Ni afresh, with a moment on it.", "search": "The learned potential PET-MAD-S 1.6 tried 24 random vacancies, each with up to three of its nearest like atoms. 14 stayed open at both ends of a hop with a barrier, and each took its easiest such hop. r²SCAN ran 12 of them for the host's own atom, and these are among those that it confirmed. So they aren't a fair sample of all its sites, and probably favour that atom over a guest. A guest starts from that atom's band. The potential also relaxed three bowed paths for it, and r²SCAN ran the lowest that went another way, if that was about as low. Other neighbours' hops, and the vacancy's way back round the guest, weren't tried.", "definitions": "The substitution energy is that of exchanging a host atom for the guest, with both elements as reservoirs. It and the binding count from any lower state to which the host relaxed once its atom was put back (host_settled_by_eV). A vacancy's formation energy is against its own element too. The binding is positive where the guest makes the vacancy cheaper to form. The barrier is the path's top over its start. The activation over the host's own atom is the guest's barrier, less that atom's on the same hop and less the binding. An element's reference is its crystal, relaxed in each functional: body-centred cubic Nb; hexagonal close-packed Ru; hexagonal close-packed Zr. A rate is (kT/h) exp(−barrier/kT), with that prefactor assumed, for a guest that is already at the start. It ignores the hop back, and so is no rate of diffusion. Neighbours lie within 0.45 Å of the sum of the two covalent radii. Charges and volumes are Bader's, and are null where the program warned of unstable basins at or beside the guest, and for Be, whose charges proved erratic. Moments are Hirshfeld's, and in a host that is otherwise no magnet a small one on the cell alone may be an artefact. atoms_near lists those within 3.6 Å of the guest, by their x, y and z from it in Å. band is at the one k-point, and gives each image's distance of the guest from its start in Å, and its energy in eV. Of the other bands, an unfinished one was usually stopped as too high, so its top is no saddle, and one to no well ends under 0.05 eV below its top. band's_warnings are the program's own codes. estimated_change_at_a_relaxed_volume_eV comes from the pressures and the bulk modulus, and isn't included in any value.", "lab_check": "This missed its check. In 14 cases in glasses of metals alone, changes between guests in the main method's mean activation over the host's own atom were set against those in measured activation energies of diffusion (Hahn et al., 1987; Dörner and Mehrer, 1991; Sharma et al., 1994; Faupel et al., 2003). They were off by a mean of 0.28 eV, or 99% of their measured size, and 3 of the 6 over 0.3 eV had the right sign. No barrier, binding, substitution energy or vacancy's energy was checked by itself.", "known_errors": "Sites differ, and one guest's barriers in one host scatter by a median 60% of their mean. A missed path leaves a barrier too high. Twice as many bowed paths from another seed moved 48 barriers by a mean of 0.000 eV (0.0% of their mean size). Going from the one k-point to the mesh moved 1309 barriers of voids and vacancies by a mean of 0.05 eV (5% of their mean size), and a 3×3×3 mesh then moved 16 voids' barriers by a mean of 0.02 eV (1% of their mean size). VASP's r²SCAN, on the same structures, differed from 23 barriers by a mean of 0.005 eV (0.5% of their mean size). The test of a top's order left 13 voids' barriers unchanged, 12 of them in metallic glasses. Three more, in trial cells of nitrides, gave no comparison, as the repeat found a lower start. No larger cell was tried.", "the_host": {"cells": "3 periodic cells with no surface, chosen from four or five for a low energy and no strong Bragg peak, though so small a cell can be partly ordered or demixed. Learned potentials quenched them from the melt (NEP89, under 1 GPa, at about 7 and 30 K/ps; PET-MAD-S 1.6 at about 50 K/ps). The learned PET-MAD-S 1.6 annealed each briefly and kept whichever of 570 or more local disturbances, swaps of unlike atoms among them, lowered it, and r²SCAN relaxed it to about zero stress. Such a glass can still settle further, and a deposited film can be more porous, less pure or crystalline.", "atoms_in_a_cell": {"Ru": 50, "Zr": 50}, "in_r²SCAN_without_spin": {"density_g_cm3": 8.82, "one_cell's_rough_bulk_modulus_GPa": 170, "states_at_the_Fermi_level_per_eV_and_atom": 0.71}}, "over_the_hops": {"on_Ru_sites": {"substitution_energy_eV": {"count": 3, "mean": {"r²SCAN": 1.09, "PBEsol": 0.99, "RPBE": 0.99}, "r²SCAN's_range": [0.09, 1.6], "r²SCAN's_standard_error": 0.5, "methods'_agreement_beyond_0.05_eV": {"on_each_member's_sign": {"agree": 3, "disagree": 0}, "on_each_pair's_order": {"agree": 2, "disagree": 0, "too_close_to_tell": 1}}}, "binding_to_the_vacancy_eV": {"count": 3, "mean": {"r²SCAN": -0.33, "PBEsol": -0.32, "RPBE": -0.31}, "r²SCAN's_range": [-0.43, -0.17], "r²SCAN's_standard_error": 0.08, "methods'_agreement_beyond_0.05_eV": {"on_each_member's_sign": {"agree": 3, "disagree": 0}, "on_each_pair's_order": {"agree": 3, "disagree": 0}}}, "barrier_eV": {"count": 3, "mean": {"r²SCAN": 1.26, "PBEsol": 1.18, "RPBE": 1.19}, "r²SCAN's_range": [0.9, 1.52], "r²SCAN's_standard_error": 0.19, "methods'_agreement_beyond_0.05_eV": {"on_each_member's_sign": {"agree": 3, "disagree": 0}, "on_each_pair's_order": {"agree": 2, "disagree": 0, "too_close_to_tell": 1}}}, "activation_over_the_host's_own_atom_eV": {"count": 3, "mean": {"r²SCAN": 0.59, "PBEsol": 0.47, "RPBE": 0.55}, "r²SCAN's_range": [0.23], "r²SCAN's_standard_error": 0.31, "methods'_agreement_beyond_0.05_eV": {"on_each_member's_sign": {"agree": 3, "disagree": 0}, "on_each_pair's_order": {"agree": 3, "disagree": 0}}}}, "on_Zr_sites": {"substitution_energy_eV": {"count": 1, "mean": {"r²SCAN": 0.67, "PBEsol": 0.71, "RPBE": 0.66}, "methods'_agreement_beyond_0.05_eV": {"on_each_member's_sign": {"agree": 1, "disagree": 0}}}, "binding_to_the_vacancy_eV": {"count": 1, "mean": {"r²SCAN": -0.12, "PBEsol": -0.11, "RPBE": -0.11}, "methods'_agreement_beyond_0.05_eV": {"on_each_member's_sign": {"agree": 1, "disagree": 0}}}, "barrier_eV": {"count": 1, "mean": {"r²SCAN": 0.57, "PBEsol": 0.51, "RPBE": 0.53}, "methods'_agreement_beyond_0.05_eV": {"on_each_member's_sign": {"agree": 1, "disagree": 0}}}, "activation_over_the_host's_own_atom_eV": {"count": 1, "mean": {"r²SCAN": 0.34, "PBEsol": 0.31, "RPBE": 0.31}, "methods'_agreement_beyond_0.05_eV": {"on_each_member's_sign": {"agree": 1, "disagree": 0}}}}}, "hops": [{"hop": 1, "cell": 1, "between_sites_of": "Ru", "barrier_eV": {"RPBE": 1.32}, "end_over_start_eV": {"r²SCAN": 1.18, "PBEsol": 1.29, "RPBE": 1.2}, "substitution_energy_eV": {"r²SCAN": 0.09, "PBEsol": 0.07, "RPBE": 0.09}, "binding_to_the_vacancy_eV": {"r²SCAN": -0.38, "PBEsol": -0.19, "RPBE": -0.23}, "activation_over_the_host's_own_atom_eV": {"PBEsol": 1.0, "RPBE": 1.05}, "barrier_of_the_host's_own_atom_eV": {"r²SCAN": 0.53, "PBEsol": 0.56, "RPBE": 0.5}, "vacancy's_formation_energy_with_no_guest_eV": {"r²SCAN": 1.42, "PBEsol": 1.46}, "log10_of_the_hop's_rate_per_s": {"100 °C": {"r²SCAN": -5.6, "PBEsol": -5.6, "RPBE": -4.9, "spread": 0.7}, "400 °C": {"r²SCAN": 2.9, "PBEsol": 2.9, "RPBE": 3.3, "spread": 0.4}}, "in_r²SCAN": {"with_no_vacancy": {"distance_from_the_site_Å": 0.4, "neighbours": {"Ru": {"count": 4, "shortest_Å": 2.52, "mean_Å": 2.6}, "Zr": {"count": 8, "shortest_Å": 3.06, "mean_Å": 3.23}}, "charge_e": 0.57, "volume_Å³": 17.8, "moment_μB": 0.0}, "at_the_start": {"neighbours": {"Ru": {"count": 4, "shortest_Å": 2.55, "mean_Å": 2.67}, "Zr": {"count": 8, "shortest_Å": 2.9, "mean_Å": 3.2}}, "charge_e": 0.34, "volume_Å³": 19.7, "moment_μB": 0.0, "atoms_near": "Ru -2.38 -0.82 -0.34; Ru 1.89 -1.38 1.05; Ru 0.06 -0.09 2.65; Zr -0.89 -2.35 1.45; Ru -1.88 1.70 -1.43; Zr 0.95 2.19 -1.75; Zr -1.01 -0.40 -2.99; Zr 1.80 1.86 1.86; Zr -2.49 0.48 2.05; Zr -1.02 3.07 0.61; Zr -0.46 -2.94 -1.54; Zr 2.63 -1.72 -1.47"}, "at_the_top": {"neighbours": {"Ru": {"count": 4, "shortest_Å": 2.52, "mean_Å": 2.82}, "Zr": {"count": 6, "shortest_Å": 2.83, "mean_Å": 3.0}}, "charge_e": 0.16, "volume_Å³": 20.7, "moment_μB": 0.0, "atoms_near": "Ru -0.43 2.29 0.96; Ru 0.49 1.87 -1.96; Zr -2.00 1.46 -1.36; Zr 2.10 -0.81 1.80; Ru -0.25 -2.16 1.94; Zr 2.49 -0.51 -1.52; Zr 0.43 -2.96 -0.50; Ru 2.44 1.92 0.05; Zr -0.65 0.58 2.99; Zr -0.38 -0.59 -3.09"}, "moving_most_across_the_top": "Zr, 4.4 Å from the guest", "at_the_end": {"neighbours": {"Ru": {"count": 4, "shortest_Å": 2.5, "mean_Å": 2.8}, "Zr": {"count": 7, "shortest_Å": 2.79, "mean_Å": 3.09}}, "charge_e": -0.02, "volume_Å³": 21.0, "moment_μB": 0.0}, "jump_Å": 3.3, "neighbours_left_behind": 8, "other_atoms_that_moved_over_1_Å": [], "band": [[0.0, 0.0], [0.1, 0.29], [0.5, 0.53], [1.1, 0.68], [1.7, 0.99], [2.6, 1.17], [2.8, 0.97], [2.9, 1.11], [2.8, 1.33], [3.3]], "moved_with_spin": false, "rise_in_the_cell's_pressure_from_start_to_top_GPa": 0.26, "estimated_change_at_a_relaxed_volume_eV": {"barrier": -0.01}}}, {"hop": 2, "cell": 1, "between_sites_of": "Ru", "barrier_eV": {"r²SCAN": 0.9, "PBEsol": 0.75, "RPBE": 0.8}, "end_over_start_eV": {"r²SCAN": 0.63, "PBEsol": 0.45, "RPBE": 0.49}, "substitution_energy_eV": {"r²SCAN": 1.6, "PBEsol": 1.42, "RPBE": 1.43}, "binding_to_the_vacancy_eV": {"r²SCAN": -0.43, "PBEsol": -0.62, "RPBE": -0.53}, "activation_over_the_host's_own_atom_eV": {"r²SCAN": 0.32, "PBEsol": 0.35, "RPBE": 0.38}, "barrier_of_the_host's_own_atom_eV": {"r²SCAN": 1.02, "PBEsol": 1.01}, "vacancy's_formation_energy_with_no_guest_eV": {"r²SCAN": 0.53, "PBEsol": 0.53, "RPBE": 0.5}, "log10_of_the_hop's_rate_per_s": {"100 °C": {"r²SCAN": 0.7, "PBEsol": 2.8, "RPBE": 2.1, "spread": 2.1}, "400 °C": {"r²SCAN": 6.4, "PBEsol": 7.5, "RPBE": 7.1, "spread": 1.1}}, "in_r²SCAN": {"with_no_vacancy": {"distance_from_the_site_Å": 0.2, "neighbours": {"Ru": {"count": 4, "shortest_Å": 2.36, "mean_Å": 2.84}, "Zr": {"count": 7, "shortest_Å": 2.82, "mean_Å": 2.99}}, "charge_e": 0.19, "volume_Å³": 18.6, "moment_μB": 0.0}, "at_the_start": {"neighbours": {"Ru": {"count": 4, "shortest_Å": 2.52, "mean_Å": 3.0}, "Zr": {"count": 8, "shortest_Å": 2.65, "mean_Å": 3.14}}, "charge_e": -0.1, "volume_Å³": 22.4, "moment_μB": 0.0, "atoms_near": "Ru 0.21 1.22 2.20; Zr 2.26 1.35 0.37; Ru 1.72 -2.06 0.12; Zr 0.71 -1.62 -2.28; Zr -2.15 2.08 0.28; Zr -2.82 -0.99 -0.82; Zr 1.57 -1.36 2.53; Zr -0.82 -3.07 0.82; Zr -1.87 -0.46 2.76; Ru 2.93 -0.07 -1.72; Ru 0.46 3.38 -0.05; Zr 1.34 1.81 -2.73"}, "at_the_top": {"neighbours": {"Ru": {"count": 3, "shortest_Å": 3.21, "mean_Å": 3.32}, "Zr": {"count": 7, "shortest_Å": 2.77, "mean_Å": 2.89}}, "charge_e": -0.61, "volume_Å³": 24.7, "moment_μB": 0.0, "atoms_near": "Zr 2.03 1.15 -1.49; Zr -1.70 1.39 1.75; Zr 1.39 -2.37 -0.69; Zr 2.26 0.41 1.69; Zr -1.43 -0.21 -2.51; Zr -2.30 -1.72 0.44; Zr -0.60 3.00 -0.96; Ru 0.94 2.75 1.34; Ru -3.21 0.64 -0.29; Ru 0.99 -1.04 -3.14"}, "moving_most_across_the_top": "the guest", "at_the_end": {"neighbours": {"Ru": {"count": 5, "shortest_Å": 2.67, "mean_Å": 3.03}, "Zr": {"count": 7, "shortest_Å": 2.66, "mean_Å": 3.06}}, "charge_e": -0.1, "volume_Å³": 22.3, "moment_μB": 0.0}, "jump_Å": 2.8, "neighbours_left_behind": 7, "other_atoms_that_moved_over_1_Å": ["Zr 1.2", "Zr 1.2"], "band": [[0.0, 0.0], [0.7, 0.48], [1.6, 0.89], [2.1, 0.76], [2.5, 0.55], [2.6, 0.38], [2.8, 0.3]], "moved_with_spin": false, "rise_in_the_cell's_pressure_from_start_to_top_GPa": -0.16, "estimated_change_at_a_relaxed_volume_eV": {"barrier": 0.0}}}, {"hop": 3, "cell": 2, "between_sites_of": "Zr", "barrier_eV": {"r²SCAN": 0.57, "PBEsol": 0.51, "RPBE": 0.53}, "end_over_start_eV": {"r²SCAN": -0.03, "PBEsol": -0.11, "RPBE": -0.04}, "substitution_energy_eV": {"r²SCAN": 0.67, "PBEsol": 0.71, "RPBE": 0.66}, "binding_to_the_vacancy_eV": {"r²SCAN": -0.12, "PBEsol": -0.11, "RPBE": -0.11}, "activation_over_the_host's_own_atom_eV": {"r²SCAN": 0.34, "PBEsol": 0.31, "RPBE": 0.31}, "barrier_of_the_host's_own_atom_eV": {"r²SCAN": 0.35, "PBEsol": 0.32, "RPBE": 0.33}, "vacancy's_formation_energy_with_no_guest_eV": {"r²SCAN": 3.12, "PBEsol": 3.28, "RPBE": 2.94}, "log10_of_the_hop's_rate_per_s": {"100 °C": {"r²SCAN": 5.2, "PBEsol": 6.0, "RPBE": 5.7, "spread": 0.8}, "400 °C": {"r²SCAN": 8.9, "PBEsol": 9.3, "RPBE": 9.2, "spread": 0.4}}, "in_r²SCAN": {"with_no_vacancy": {"distance_from_the_site_Å": 0.0, "neighbours": {"Ru": {"count": 7, "shortest_Å": 2.42, "mean_Å": 2.84}, "Zr": {"count": 8, "shortest_Å": 3.1, "mean_Å": 3.38}}, "charge_e": 0.98, "volume_Å³": 15.6, "moment_μB": 0.0}, "at_the_start": {"neighbours": {"Ru": {"count": 8, "shortest_Å": 2.5, "mean_Å": 2.92}, "Zr": {"count": 6, "shortest_Å": 3.12, "mean_Å": 3.33}}, "charge_e": 1.03, "volume_Å³": 15.9, "moment_μB": 0.0, "atoms_near": "Ru 0.76 -1.95 -1.36; Ru -2.60 -0.19 -0.04; Ru 1.59 1.11 -1.87; Ru -1.43 2.19 0.64; Ru 1.69 -0.03 2.39; Ru 2.94 0.91 0.30; Zr -1.85 1.25 -2.18; Zr 2.33 -2.08 0.99; Zr 0.75 2.45 2.05; Zr -1.44 -2.94 0.61; Zr 0.41 3.14 -1.03; Ru -0.08 -0.36 -3.34; Ru 0.09 -2.18 2.66"}, "at_the_top": {"neighbours": {"Ru": {"count": 7, "shortest_Å": 2.46, "mean_Å": 2.89}, "Zr": {"count": 5, "shortest_Å": 3.04, "mean_Å": 3.36}}, "charge_e": 1.0, "volume_Å³": 16.7, "moment_μB": 0.0}, "moving_most_across_the_top": "the guest", "at_the_end": {"neighbours": {"Ru": {"count": 8, "shortest_Å": 2.54, "mean_Å": 2.79}, "Zr": {"count": 5, "shortest_Å": 3.14, "mean_Å": 3.32}}, "charge_e": 1.07, "volume_Å³": 15.3, "moment_μB": 0.0}, "jump_Å": 2.6, "neighbours_left_behind": 8, "other_atoms_that_moved_over_1_Å": [], "band": [[0.0, 0.0], [0.1, 0.08], [0.6, 0.25], [1.3, 0.5], [1.9, 0.41], [2.5, 0.13], [2.6, 0.08]], "moved_with_spin": false, "rise_in_the_cell's_pressure_from_start_to_top_GPa": -0.15, "estimated_change_at_a_relaxed_volume_eV": {"barrier": -0.01}}}, {"hop": 4, "cell": 3, "between_sites_of": "Ru", "barrier_eV": {"r²SCAN": 1.52, "PBEsol": 1.41, "RPBE": 1.45}, "end_over_start_eV": {"r²SCAN": 0.68, "PBEsol": 0.66, "RPBE": 0.59}, "substitution_energy_eV": {"r²SCAN": 1.58, "PBEsol": 1.5, "RPBE": 1.44}, "binding_to_the_vacancy_eV": {"r²SCAN": -0.17, "PBEsol": -0.14, "RPBE": -0.15}, "activation_over_the_host's_own_atom_eV": {"r²SCAN": 0.23, "PBEsol": 0.05, "RPBE": 0.22}, "barrier_of_the_host's_own_atom_eV": {"r²SCAN": 1.46, "PBEsol": 1.49, "RPBE": 1.38}, "vacancy's_formation_energy_with_no_guest_eV": {"PBEsol": 0.85, "RPBE": 0.92}, "log10_of_the_hop's_rate_per_s": {"100 °C": {"r²SCAN": -7.6, "PBEsol": -6.2, "RPBE": -6.7, "spread": 1.4}, "400 °C": {"r²SCAN": 1.8, "PBEsol": 2.6, "RPBE": 2.3, "spread": 0.8}}, "in_r²SCAN": {"with_no_vacancy": {"distance_from_the_site_Å": 0.4, "neighbours": {"Ru": {"count": 4, "shortest_Å": 2.51, "mean_Å": 2.84}, "Zr": {"count": 8, "shortest_Å": 2.83, "mean_Å": 3.01}}, "charge_e": -0.14, "volume_Å³": 19.5, "moment_μB": 0.0}, "at_the_start": {"neighbours": {"Ru": {"count": 3, "shortest_Å": 2.52, "mean_Å": 2.8}, "Zr": {"count": 8, "shortest_Å": 2.83, "mean_Å": 2.99}}, "charge_e": -0.64, "volume_Å³": 22.7, "moment_μB": 0.0, "atoms_near": "Ru 0.48 2.40 0.62; Ru -2.11 1.39 0.33; Zr 0.60 1.88 -2.03; Zr 2.15 0.56 1.79; Zr -1.89 -0.26 -2.16; Zr -2.36 -1.31 1.06; Zr 0.76 -2.24 1.72; Zr 2.35 -1.06 -1.51; Zr -0.75 0.43 3.05; Ru 2.91 1.44 -0.76; Zr -0.54 -2.97 -1.43"}, "at_the_top": {"neighbours": {"Ru": {"count": 3, "shortest_Å": 2.94, "mean_Å": 3.29}, "Zr": {"count": 9, "shortest_Å": 2.54, "mean_Å": 3.15}}, "charge_e": -0.66, "volume_Å³": 24.7, "moment_μB": 0.0, "atoms_near": "Zr -1.57 -1.98 0.21; Zr 2.58 0.49 0.11; Zr -2.68 0.97 -0.40; Ru 0.84 0.96 -2.65; Zr -0.06 2.96 -0.21; Zr -1.41 -0.71 -2.84; Zr 1.06 1.68 2.70; Zr 1.71 -1.50 -2.51; Ru 0.80 -3.32 -0.28; Ru 2.55 -1.40 1.96"}, "moving_most_across_the_top": "the guest", "at_the_end": {"neighbours": {"Ru": {"count": 3, "shortest_Å": 2.46, "mean_Å": 2.85}, "Zr": {"count": 8, "shortest_Å": 2.72, "mean_Å": 3.1}}, "charge_e": -0.28, "volume_Å³": 23.1, "moment_μB": 0.0}, "jump_Å": 2.94, "neighbours_left_behind": 6, "other_atoms_that_moved_over_1_Å": ["Zr 1.3"], "band": [[0.0, 0.0], [0.2, 0.25], [0.5, 0.58], [1.3, 1.39], [2.2, 1.5], [2.6, 1.38], [2.9, 1.26], [2.9, 1.36], [3.0, 1.36], [3.0, 0.87], [2.9, 0.68]], "moved_with_spin": false, "rise_in_the_cell's_pressure_from_start_to_top_GPa": -0.37, "estimated_change_at_a_relaxed_volume_eV": {"barrier": -0.01}}, "notes_on_the_results": {"doubts": ["At the end, a host atom lies over 1 Å from its place in the hop of the host's own atom."]}}], "run_times": ["r²SCAN relaxations and elastic bands in our DFT code, for a hop into a vacancy, 5 runs (99 atoms): 30 to 103 s each on one H100.", "searches for lower electronic states, and single points in r²SCAN, PBEsol and RPBE, in our DFT code, 6 runs (99 to 100 atoms): 42 to 120 s each on one H200.", "a search for paths on the learned potential PET-MAD-S 1.6, 4 runs (99 atoms): 490 to 867 s each on 4 vCPUs (AMD EPYC).", "searches for lower electronic states, and single points in r²SCAN, PBEsol and RPBE, in our DFT code, 9 runs (99 to 100 atoms): 42 to 145 s each on one H100.", "r²SCAN relaxations in our DFT code, of a guest on the host's site, 4 runs (100 atoms): 277 to 413 s each on 8 vCPUs (AMD EPYC 9755).", "r²SCAN relaxations and elastic bands in our DFT code, for a hop into a vacancy, 3 runs (99 atoms): 30 to 33 s each on one H200.", "r²SCAN relaxation of an element's crystal in our DFT code, 3 runs (1 to 2 atoms): 9 to 12 s each on 8 vCPUs (AMD EPYC).", "PBEsol relaxation of an element's crystal in our DFT code, 3 runs (1 to 2 atoms): 7 to 9 s each on 8 vCPUs (AMD EPYC).", "RPBE relaxation of an element's crystal in our DFT code, 3 runs (1 to 2 atoms): 6 to 9 s each on 8 vCPUs (AMD EPYC)."]}